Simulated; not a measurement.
{"formula": "CuGeO3", "space_group": "Pmma", "property": "orbital make-up of the electronic states", "method": {"name": "r²SCAN+U (U = 3 eV on Cu), with Löwdin's projections of the states", "program": "our DFT code", "known_error": "In our tests on eleven compounds of Cr to Ni, VASP's U, which acts on other orbitals than our DFT code's, gave the d states 1 to 9 points more of the valence edge, in one made the lowest empty state another band's, and moved the d states' centre up by up to 0.4 eV and the anion's p down by up to 0.6 in the five where those were compared, while another choice of orbitals often changes a share by 10 to 60% of itself."}, "notes": ["Our DFT code projects the states on free atoms' orbitals, made orthogonal by Löwdin's method, and our own script averages over energy, so counts and shares are approximate.", "A shell's centre is the mean energy of the middle 80% of its filled states, over all its element's atoms, and its marks are the means around their 10% and 90% points. Its count includes its share of the bonds, so a formally empty shell has one too.", "What a shell has below the lowest energy that is counted, as in the 2s bands of N, O and F, is left out, so its count can be short.", "Energies are from the valence-band top, and states are counted down to −12 eV, or −17 for Ge 4s. A shell may have gaps between its marks, so its centre is a mean and needn't be a level. Weight in a distant band can pull a mark far out, and the centre too.", "The U lowers the filled states of the shell that it acts on and raises the empty ones, so these figures depend on its size.", "The shares of the highest filled and the lowest empty state are means over any states that are degenerate with them. Those within 0.3 eV can differ, since a flatter band nearby can outweigh that state.", "The rest of the states lies in shells that aren't named, such as most elements' outer s, or in no orbital, as between the atoms. Most metals' empty p shells aren't projected on, so their neighbours' counts and shares take in part of that weight.", "The remaining notes are on the crystal's structure and ground state.", "In our tests on ten oxides and oxychlorides of divalent Cu, the gap in r²SCAN with a U missed measured ones by 0.4 eV on average, and was from 1.0 too narrow to 0.4 too wide.", "r²SCAN+U can choose the wrong magnetic order, or give one to a crystal that really has none."], "caution": "The crystal's structure or ground state is in some doubt; see the notes after the results.", "structure": {"cell": {"a": 8.473, "b": 2.949, "c": 4.831}, "sites": [["Cu", "2a", 0, 0, 0], ["Ge", "2f", 0.25, 0.5, 0.4248], ["O", "2e", 0.25, 0, 0.6311], ["O", "4j", 0.0818, 0.5, 0.2168]], "relaxed_in": "r²SCAN+U (U = 3 eV on Cu)", "starting_structure": "a calculated one from the Open Quantum Materials Database"}, "values": {"filled_shells": {"Cu 3d": {"electrons_per_atom": 9.2, "centre_eV": -3.07, "lower_mark_eV": -5.3, "upper_mark_eV": -1.1}, "Ge 4s": {"electrons_per_atom": 0.5, "centre_eV": -7.91, "lower_mark_eV": -8.9, "upper_mark_eV": -5.1}, "Ge 4p": {"electrons_per_atom": 1.0, "centre_eV": -4.81, "lower_mark_eV": -6.6, "upper_mark_eV": -2.3}, "O 2p": {"electrons_per_atom": 5.1, "centre_eV": -3.14, "lower_mark_eV": -6.5, "upper_mark_eV": -0.7}}, "shares_within_0.3_eV_of_the_valence_band_top_percent": {"O 2p": 71, "Cu 3d": 24, "Ge 4p": 1, "the rest": 4}, "shares_within_0.3_eV_of_the_conduction_band_bottom_percent": {"Cu 3d": 67, "O 2p": 23, "Ge 4p": 3, "Ge 4s": 1, "the rest": 6}, "shares_of_the_highest_filled_state_percent": {"O 2p": 76, "Cu 3d": 21, "Ge 4p": 1, "the rest": 2}, "shares_of_the_lowest_empty_state_percent": {"Cu 3d": 69, "O 2p": 20, "Ge 4p": 3, "Ge 4s": 1, "the rest": 7}}, "ground_state": {"method": "r²SCAN+U", "program": "our DFT code", "energy_above_hull_meV_per_atom": 19, "magnetic_order": "antiferromagnetic"}, "notes_on_the_results": {"notes": ["The remaining notes are on the crystal's structure and ground state.", "The crystal's relaxation began in space group P2_1/c with 20 atoms in the primitive cell, and ended within 0.03 Å of the higher symmetry of space group Pmma.", "The electrons with a U may settle in several states, and this is the lowest that a search found in this cell."]}, "run_times": {"this_property": ["Our DFT code, r²SCAN+U single point with density of states (20 atoms, 75 k-points, 840-point k-mesh for the density of states, spin-polarised): 62 s on 16 vCPUs (Intel Xeon)."]}}